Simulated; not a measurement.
{"formula": "EuNi2Si2N", "space_group": "I4/mmm", "property": "magnetic ground state among collinear orders", "method": {"name": "r²SCAN", "program": "dft", "known_error": "On compounds whose moments are Eu's in our tests, it told rightly whether a magnet has a net moment or is an antiferromagnet in 40 of 65, gave a net moment to 25 of the 51 antiferromagnets, and gave moments to all 6 that have no magnetic order. Its competing phases and elements may have used any of our builds. Put on one zero, their energies agreed within 0.13 meV per atom in nine of ten, but about one magnetic run in fifty ended in another state."}, "notes": ["The moments are spins alone, and a site's is that within a sphere whose radius is about 0.4 of its atom's shortest bond.", "r²SCAN puts Eu's filled 4f levels too high, which narrows the gap of a compound of divalent Eu or closes it, and its volume can be 5% too small. It also binds trivalent Eu too weakly, by about 0.6 eV for each Eu atom beyond its usual error, in our test against measurement.", "r²SCAN can choose the wrong magnetic order in a metal."], "caution": "Some of these results are doubtful; see the notes after them.", "structure": {"cell": {"a": 3.765, "c": 11.88}, "sites": [["Eu", "2a", 0, 0, 0], ["Ni", "4d", 0, 0.5, 0.25], ["Si", "4e", 0, 0, 0.3546], ["N", "2b", 0, 0, 0.5]], "relaxed_in": "r²SCAN", "starting_structure": "a calculated one, made by putting other elements into a structure from the Materials Project or the Crystallography Open Database and relaxing it with the learned potential PET-OMat"}, "values": {"magnetic_order": "antiferromagnetic", "kind_of_order_is_decided_in_this_method": false, "net_moment_μB_per_formula_unit": 0.0, "site_moments_μB": {"Eu": [6.6, -6.6]}, "list_of_orders": [{"order": "the ground state's order (spins opposed in half of the Eu–Eu pairs at 3.76 Å, all at 5.32 Å and half at 6.51 Å)", "energy_meV_per_magnetic_atom": -4.6}, {"order": "parallel spins", "energy_meV_per_magnetic_atom": 0}, {"order": "spins opposed in none of the Eu–Eu pairs at 3.76 Å, none at 5.32 Å and all at 6.51 Å", "energy_meV_per_magnetic_atom": 0.2}, {"order": "spins opposed in all of the Eu–Eu pairs at 3.76 Å, none at 5.32 Å and half at 6.51 Å", "energy_meV_per_magnetic_atom": 4.1}]}, "ground_state": {"method": "r²SCAN", "program": "dft", "energy_above_hull_meV_per_atom": 6}, "notes_on_the_results": {"notes": ["By their coarse meshes of k-points, the list's energies can be several meV off.", "The magnetic order is undecided, since the lowest states are too close to rank with confidence. One of them has a net moment of 6.9 μB per formula unit, and the values are for another. Spins are opposed in half of the Eu–Eu pairs at 3.76 Å and in all at 5.32 Å. The spins form alternating (101) layers, 3.6 Å apart. The pairs that N bridges at over 140° are Eu–N–Eu at 5.32 Å (180°), all opposed.", "This is the lowest state found from four collinear starts. The list's distances and energies, per Eu, are from rougher runs with fewer k-points, on the structure relaxed from parallel spins. With the full k-points, and relaxed only where that promised a gain, this state lies 3.9 meV per Eu below parallel spins. Relaxing this order promised next to no gain, so its structure is the one to which the parallel start relaxed."]}}